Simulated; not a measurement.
{"formula": "CuClF10", "space_group": "P2_1/c", "property": "orbital make-up of the electronic states", "method": {"name": "r²SCAN+rVV10, with Löwdin's projections of the states", "program": "our DFT code", "known_error": "In our tests on 61 crystals, our DFT code and VASP agreed within 0.05 eV on a centre and 1 point on a share nine times in ten, but another choice of orbitals often changes a share by 10 to 60% of itself, and typically moves a centre by 0.1 eV, or by 0.3 for an early metal's d and 0.7 for a metal's p."}, "notes": ["Our DFT code projects the states on free atoms' orbitals, made orthogonal by Löwdin's method, and our own script averages over energy, so counts and shares are approximate.", "A shell's centre is the mean energy of the middle 80% of its filled states, over all its element's atoms, and its marks are the means around their 10% and 90% points. Its count includes its share of the bonds, so a formally empty shell has one too.", "Energies are from the valence-band top, and states are counted down to −12 eV. A shell may have gaps between its marks, so its centre is a mean and needn't be a level. Weight in a distant band can pull a mark far out, and the centre too.", "The shares of the highest filled and the lowest empty state are means over any states that are degenerate with them. Those within 0.3 eV can differ, since a flatter band nearby can outweigh that state.", "The rest of the states lies in shells that aren't named, such as most elements' outer s, or in no orbital, as between the atoms. Most metals' empty p shells aren't projected on, so their neighbours' counts and shares take in part of that weight.", "The remaining notes are on the crystal's structure and ground state.", "r²SCAN+rVV10 puts Cu's and Ag's filled d levels too high, so such a compound's gap is typically 1 to 2 eV too narrow, and can close."], "caution": "Some of these results are doubtful; see the notes after them.", "values": {"filled_shells": {"Cu 3d": {"electrons_per_atom": 8.8, "centre_eV": -2.24, "lower_mark_eV": -4.5, "upper_mark_eV": -0.1}, "Cl 3p": {"electrons_per_atom": 1.7, "centre_eV": -11.59, "lower_mark_eV": -11.7, "upper_mark_eV": -11.5}, "F 2p": {"electrons_per_atom": 5.3, "centre_eV": -4.14, "lower_mark_eV": -8.3, "upper_mark_eV": -0.7}}, "shares_within_0.3_eV_of_the_valence_band_top_percent": {"F 2p": 60, "Cu 3d": 39, "the rest": 1}, "shares_within_0.3_eV_of_the_conduction_band_bottom_percent": {"F 2p": 71, "Cu 3d": 1, "the rest": 28}, "shares_of_the_highest_filled_state_percent": {"F 2p": 63, "Cu 3d": 36, "the rest": 1}, "shares_of_the_lowest_empty_state_percent": {"F 2p": 67, "Cu 3d": 4, "the rest": 29}}, "structure": {"cell": {"a": 4.31, "b": 8.787, "c": 8.095, "beta": 97.46}, "sites": [["Cu", "2a", 0, 0, 0], ["Cl", "2d", 0.5, 0, 0.5], ["F", "4e", 0.0403, 0.1652, 0.8852], ["F", "4e", 0.2348, 0.5965, 0.3748], ["F", "4e", 0.2387, 0.0458, 0.3484], ["F", "4e", 0.2927, 0.6422, 0.0416], ["F", "4e", 0.331, 0.1045, 0.6235]], "relaxed_in": "r²SCAN+rVV10", "starting_structure": "a calculated one from the Materials Project"}, "ground_state": {"method": "r²SCAN+rVV10", "program": "our DFT code", "energy_above_hull_meV_per_atom": 102, "magnetic_order": "none"}, "notes_on_the_results": {"notes": ["What a shell has below the lowest energy that is counted, as in the 2s bands of N, O and F, is left out, so its count can be short. That limit may run through a band here, so the marks and centres of Cl 3p may depend on it."]}, "run_times": {"this_property": ["Our DFT code, r²SCAN+rVV10 single point with density of states (24 atoms, 112 k-points, 637-point k-mesh for the density of states): 80 s on 16 vCPUs (Intel Xeon)."]}}